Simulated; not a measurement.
{"material": "A free film of polar orthorhombic (Pca2₁) Hf0.5Zr0.5O2 with (111) faces, 5 layers of cations thick, at its crystal's own lattice, with 1 × (F⁻ added on the polarisation's positive face and H⁺ added on its negative one) in the cell", "series": ["A free film of polar orthorhombic (Pca2₁) Hf0.5Zr0.5O2 with (111) faces, 5 layers of cations thick, at its crystal's own lattice. What changes is what cancels the polarisation's bound charge.", "A free film of a compound in the phase polar orthorhombic (Pca2₁) with (111) faces, 5 layers of cations thick, at its crystal's own lattice, with 1 × (F⁻ added on the polarisation's positive face and H⁺ added on its negative one) in the cell. What changes is the compound."], "method": "Plane-wave PAW DFT in VASP 6.6.1, with static nuclei and a 600 eV cutoff, on a neutral periodic film of Zr10Hf10O40HF with 14 Å of vacuum and a dipole correction. It was cut from the crystal's r²SCAN+rVV10 structure (indexed on a cell of 5.248, 5.039 and 5.061 Å at 90.0°, 90.2° and 90.0°), with a face of 7.142 × 7.275 Å at 60.9°. Hf and Zr fill alternate planes, which cross the film. Energies are on a 1×2 k-mesh that is shifted off Γ. Levels are on a 2×2 one with Γ, which can miss a band's edge, and so are HSE06's energies, as differences from r²SCAN+rVV10's. One-shot HSE06 is HSE06's energy and levels on r²SCAN+rVV10's orbitals, without self-consistency. There is no vibrational energy, substrate or electrode. The learned potential PET-MAD, with an electrostatic term of ours, relaxed 738 arrangements of a face on 1 cut of the crystal, with the inside held, and then 48 whole films. With its steps, r²SCAN+rVV10 relaxed 3 structures, and this is the lowest that keeps the phase. The others ended +0.03 and +0.25 eV from it. No larger cell was searched, and no other phase unless the film fell into it. Every atom was free, with no symmetry. The other functionals' values are single points on that structure and on its crystal's. By our own marks, a film keeps its phase if at most a twentieth of its middle layers' bonds break, as few are new, and as vectors they lie within 0.35 Å of the crystal's on average. A bond that moves by over 1.2 Å counts as broken.", "known_errors": ["We have no measured energy for this sort of ending.", "The crystals' ionisation energies in HSE06, one-shot or self-consistent, against 9 from photoemission on oxides and GaN: 7% off on average (our mark is 10%), and 3 are too large in size; the changes between them are 71% off (mark 50%), and 24 of 27 go the right way. This missed our marks.", "A search with twice the effort, from another seed, found a lower form, by over 0.02 J/m², in 3 of 34 films with an ending or moved ions that keep their phase. The largest gain was 0.09 J/m², or 8% of their mean surface energy.", "The records give the forms so found, but a film with no such start may have missed as much.", "With hydrogen on the faces, the levels depend on which of several nearly tied arrangements is lowest. In 33 of our first 94 watered films with several forms, those within 0.1 eV of each other differed by over 0.5 eV in the vacuum's step, and by up to 1.9 eV, or 30% of an ionisation energy.", "In PBEsol, Quantum ESPRESSO's energies for each area differ from VASP's by 1.1% on average, in 82 of our bare films.", "On average over the 306 of our bare Hf0.5Zr0.5O2 films that had both, one-shot HSE06 differs from self-consistent HSE06 by 0.2% in the energy for each area, +0.05 eV (+0.6%) in the ionisation energy and +0.13 eV (+2.4%) in the gap."], "thickness_at_the_crystal's_density_nm": 1.47, "r²SCAN+rVV10_phase": "Of the 53 bonds that its middle has as cut, it has broken 0, and it has made 0 new. As vectors they lie 0.03 Å from the crystal's. The coordination there is 6.8. So it keeps its phase.", "energies": {"about": "The film's energy over that of its crystal and the gases, for the area of its two faces, so it's their mean. The cell takes up 1 HF, as free molecules at 0 K.", "surface_energy_J_per_m2": {"r²SCAN+rVV10": 1.141, "r²SCAN": 0.921, "PBEsol": 0.888, "LDA": 1.067, "one-shot HSE06": 0.852, "spread_as_percent_of_the_main_value": 25}, "the_compound's_usual_phase": "monoclinic (P2₁/c)", "the_film's_energy_over_that_phase's_crystal_and_the_gases_meV_per_cation": {"r²SCAN+rVV10": 361.9, "r²SCAN": 315.4, "PBEsol": 306.8, "LDA": 345.7, "one-shot HSE06": 307.5}, "its_own_crystal's_part_of_that_meV_per_cation": {"r²SCAN+rVV10": 38.7, "r²SCAN": 54.6, "PBEsol": 55.2, "LDA": 43.3, "one-shot HSE06": 66.1}, "energy_of_the_change_from_the_bare_film_eV": {"for": "each pair of charges", "r²SCAN+rVV10": -2.954, "r²SCAN": -2.793, "PBEsol": -2.619, "LDA": -2.963, "one-shot HSE06": -2.512, "methods_agree_on_the_sign": "yes"}}, "r²SCAN+rVV10_stress": {"about": "The film's stress beyond its crystal's, as the mean of its two faces. It's positive where a face would shrink, and x is along the cell's first axis.", "surface_stress_N_per_m": {"xx": 4.72, "yy": 3.07, "xy": 0.11}}, "r²SCAN+rVV10_polarisation": {"the_crystal's_bound_charge_by_formal_charges": "0.87 e on each face of the cell (31 μC/cm²), positive on the bottom", "opposite_charge_of_the_moved_ions_e": 1, "cations'_mean_shift_against_the_anions_along_x_y_and_the_normal_A": {"in_the_crystal": [0.204, -0.127, -0.16], "in_the_film's_middle": [0.204, -0.134, -0.178]}, "about_that_shift": "The film's is the crystal's, plus the mean change in each middle cation's offset from the centre of the 8 anions that are its nearest in the unstrained crystal. ", "that_shift_in_the_middle_along_the_crystal's_as_percent_of_it": 105}, "levels_eV": {"the_top's_vacuum_over_the_bottom's": {"r²SCAN+rVV10": -1.19, "r²SCAN": -1.19, "PBEsol": -1.13, "LDA": -1.14}, "about_the_edges": "Against the vacuum beside each face. The film's own edges are its last filled and first empty levels, wherever in the film they lie. The crystal's edges are those of the bulk, placed by the mean potential at the middle layers' cations, so they leave out surface states and confinement.", "the_film's_own_edges": {"r²SCAN+rVV10": {"top": {"ionisation_energy": 6.17, "electron_affinity": 1.89}, "bottom": {"ionisation_energy": 7.36, "electron_affinity": 3.08}, "gap": 4.28}, "one-shot HSE06": {"top": {"ionisation_energy": 6.92, "electron_affinity": 1.41}, "bottom": {"ionisation_energy": 8.12, "electron_affinity": 2.6}, "gap": 5.51}}, "the_crystal's_edges": {"r²SCAN+rVV10": {"top": {"ionisation_energy": 6.43, "electron_affinity": 1.88}, "bottom": {"ionisation_energy": 7.62, "electron_affinity": 3.07}, "gap": 4.55}, "one-shot HSE06": {"top": {"ionisation_energy": 7.17, "electron_affinity": 1.4}, "bottom": {"ionisation_energy": 8.37, "electron_affinity": 2.59}, "gap": 5.78}}, "change_in_the_crystal's_ionisation_energy_from_the_bare_film_as_the_faces'_mean": {"r²SCAN+rVV10": -0.29, "one-shot HSE06": -0.29, "methods_agree_on_the_sign": "yes"}}, "r²SCAN+rVV10_structure": {"about": "Coordinations are Hoppe's effective ones, with their weighted bond lengths. An anion's charge is Bader's, with its hydrogens'. A face's anions are those down to 1.2 Å under its outer layer of cations.", "space_group_within_0.05_A": "P1", "its_cut_leaves_two_like_faces": false, "the_crystal": {"coordination": 6.8, "bond_A": 2.139, "bader_charge_e": 2.67, "anions": ["4 O on 3 cations at 2.11 Å, -1.33 e", "4 O on 4 cations at 2.18 Å, -1.35 e"]}, "layers_of_cations_from_the_top": {"coordination": [5.9, 6.8, 6.8, 6.7, 5.9], "bond_A": [2.119, 2.139, 2.14, 2.139, 2.125], "bader_charge_e": [2.65, 2.68, 2.67, 2.67, 2.66]}, "spacings_between_them_A": [2.937, 2.951, 2.943, 2.955], "their_changes_from_the_crystal's_percent": [-0.4, 0.1, -0.2, 0.2], "each_face's_anions_and_any_foreign_ones_inside": {"top": ["1 O on 2 cations at 2.00 Å, -1.27 e", "4 O on 3 cations at 2.15 Å, -1.34 e", "2 O on 4 cations at 2.18 Å, -1.33 e", "1 OH on 2 cations at 2.20 Å, -0.71 e"], "bottom": ["1 F on 1 cation at 1.98 Å, -0.75 e", "1 O on 2 cations at 2.00 Å, -1.24 e", "4 O on 3 cations at 2.17 Å, -1.33 e", "2 O on 4 cations at 2.18 Å, -1.35 e"]}, "cell_A": [[7.142, 0.0, 0.0], [3.541, 6.355, 0.0], [0.0, 0.0, 29.3]], "fractional_positions": {"H": "0.2861 0.3174 0.7609", "O": "0.2435 0.2709 0.7342; 0.7366 0.9760 0.7218; 0.3091 0.8672 0.7144; 0.7962 0.3392 0.7123; 0.1386 0.6487 0.6975; 0.6720 0.6899 0.6711; 0.1322 0.1870 0.6594; 0.5058 0.2782 0.6574; 0.9294 0.9598 0.6313; 0.3988 0.6578 0.6207; 0.9877 0.5483 0.6170; 0.4760 0.9971 0.6126; 0.7997 0.3448 0.5949; 0.3316 0.3665 0.5701; 0.7949 0.8655 0.5599; 0.1755 0.9562 0.5562; 0.5840 0.6432 0.5301; 0.0516 0.3494 0.5207; 0.6486 0.2307 0.5172; 0.1354 0.6811 0.5116; 0.4583 0.0282 0.4948; 0.9927 0.0486 0.4699; 0.4534 0.5445 0.4587; 0.8272 0.6452 0.4551; 0.2415 0.3238 0.4293; 0.7073 0.0374 0.4212; 0.3124 0.9126 0.4169; 0.7962 0.3649 0.4107; 0.1157 0.7118 0.3967; 0.6532 0.7318 0.3674; 0.1114 0.2276 0.3575; 0.4892 0.3275 0.3538; 0.8881 0.0090 0.3317; 0.3486 0.7344 0.3237; 0.9778 0.5914 0.3153; 0.4496 0.0507 0.3106; 0.7662 0.4062 0.2878; 0.3143 0.4063 0.2632; 0.7758 0.9064 0.2581; 0.0920 0.0448 0.2572", "Hf": "0.9832 0.0028 0.6958; 0.9865 0.4751 0.6879; 0.6652 0.6800 0.5939; 0.6489 0.1688 0.5921; 0.3258 0.3589 0.4938; 0.3135 0.8472 0.4898; 0.9854 0.0413 0.3938; 0.9718 0.5330 0.3891; 0.6449 0.7340 0.2923; 0.6308 0.2098 0.2890", "Zr": "0.4757 0.0215 0.6883; 0.4722 0.5513 0.6867; 0.1446 0.2170 0.5878; 0.1317 0.7093 0.5839; 0.8016 0.9034 0.4875; 0.7917 0.3918 0.4837; 0.4595 0.5873 0.3865; 0.4525 0.0752 0.3836; 0.1250 0.2708 0.2880; 0.1125 0.7760 0.2803", "F": "0.4772 0.7282 0.2391"}}, "run_times": ["a crystal's r²SCAN+rVV10 relaxation in VASP, with steps from PET-MAD, 2 runs (12 atoms): 255 to 281 s each on 16 vCPUs (AMD EPYC, Intel Xeon).", "a search of the faces with the learned potential PET-MAD, 5 runs (60 to 62 atoms): 267 to 644 s each on 16 vCPUs (AMD EPYC, Intel Xeon).", "a film's r²SCAN+rVV10 relaxation in VASP, with steps from PET-MAD, 6 runs (60 to 62 atoms): 711 to 1,193 s each on 16 vCPUs (AMD EPYC, Intel Xeon).", "relaxations with the learned potential PET-MAD, 2 runs (60 to 62 atoms): 52 to 122 s each on 8 vCPUs (Intel Xeon).", "a film's single points in VASP, in r²SCAN+rVV10, r²SCAN, PBEsol and the LDA, with Bader's charges by critic2, 2 runs (60 to 62 atoms): 1,162 to 1,193 s each on 16 vCPUs (AMD EPYC).", "a film's one-shot HSE06 single point in VASP, after one in r²SCAN+rVV10, 2 runs (60 to 62 atoms): 1,183 to 1,509 s each on 16 vCPUs (AMD EPYC, Intel Xeon).", "a crystal's single points in VASP, in r²SCAN+rVV10, r²SCAN, PBEsol and the LDA, with Bader's charges by critic2 (12 atoms): 248 s on 8 vCPUs (AMD EPYC).", "a crystal's one-shot HSE06 single point in VASP, after one in r²SCAN+rVV10, 3 runs (12 atoms): 174 to 248 s each on 8 vCPUs (AMD EPYC).", "a crystal's single points in VASP, in r²SCAN+rVV10, r²SCAN, PBEsol and the LDA, with Bader's charges by critic2, 2 runs (12 atoms): 169 to 322 s each on 16 vCPUs (AMD EPYC).", "a molecule's r²SCAN+rVV10 relaxation in VASP, and its single points in the other functionals (2 atoms): 496 s on 16 vCPUs (AMD EPYC)."]}